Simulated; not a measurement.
{"formula": "In4AsP3", "space_group": "P-43m", "property": "a dopant's or impurity's charge states, levels and formation energy", "of": {"defect": "B on P's site"}, "series": ["Guests on P's site in In4AsP3 (P-43m)", "B on P's site in different crystals"], "results": {"r²SCAN+rVV10": {"method": {"name": "r²SCAN+rVV10 supercell at one k-point, searched from several starting structures in PBEsol, corrected for its size, and set against HSE06's band edges", "program": "VASP 6.6.1 for the supercells and the alignment of the band edges, and our DFT code for the host's permittivities, gap in HSE06 and competing phases, with our own scripts for the search, the relaxations and the size correction", "known_error": "As it's run here, against 16 measured levels of s and p elements on a site (12 in Si or Ge), this method was 0.09 eV off on average, or 7% of the gap (34% at worst), where guessing mid-gap is 31% off. That passed our mark. It gave no value for 2 more. The tests of the method as it's run here weren't blind: the calculation, and our rules for which values count, were refined after results on those cases had been seen, though nothing was fitted to them. Formation energies were checked only for 8 interstitial 3d metals in Si, and were 0.43 eV (16%) from measured ones on average, and mostly too low.", "formation_energies": "They are VASP's, all raised by 0.01 eV, which is our DFT code's difference from it on single points at a charge of −1, each with its own elements. That is because VASP's PAW files here are lighter."}, "values": {"host_band_gap_in_HSE06_eV": 1.15, "stable_charges": [0, -1, -2], "further_charges_may_be_stable": true, "transition_levels": [{"charges": "0/-1", "above_valence_band_eV": null, "below_conduction_band_eV": null}, {"charges": "-1/-2", "above_valence_band_eV": 0.59, "below_conduction_band_eV": 0.56}], "formation_energy_with_fermi_level_at_valence_band_top_eV": {"+2": 4.05, "+1": 3.92, "0": 3.41, "-1": 3.58, "-2": 4.17}, "formation_energy_with_fermi_level_in_mid_gap_eV": 3.01, "growth_for_these_energies": {"favours_the_defect": "most", "chemical_potentials_from_elements_at_0_K_eV": {"B": -0.28, "P": -0.7}, "in_equilibrium_with": ["elemental In", "solid InP from the Materials Project", "solid BP from the Materials Project"]}, "unpaired_electrons": {"0": null, "-1": 1, "-2": 0}, "capture_of_a_carrier": {"charge_before": -2, "captures": "hole", "zero_phonon_line_eV": 0.59, "relaxation_energy_eV": 0.22, "mean_phonon_energy_meV": 23, "huang_rhys_factor": 9.8, "classical_barrier_to_nonradiative_capture_eV": 0.15, "emission_peak_if_radiative_eV": 0.36, "emission_width_at_300_K_eV": 0.26}}, "bader_charges": {"method": "Bader's partition of r²SCAN+rVV10's density in our DFT code, on VASP's structures and spins, in units of e. They are usually much smaller than formal charges.", "by_the_cell's_charge": {"0": {"guest": -0.73, "atom_that_it_replaces": -0.96, "nearest_neighbours": [{"element": "In", "count": 4, "mean_charge": 0.85, "in_the_perfect_crystal": 0.93}]}, "−1": {"guest": -0.77, "atom_that_it_replaces": -0.96, "nearest_neighbours": [{"element": "In", "count": 4, "mean_charge": 0.82, "in_the_perfect_crystal": 0.93}]}, "−2": {"guest": -0.8, "atom_that_it_replaces": -0.96, "nearest_neighbours": [{"element": "In", "count": 4, "mean_charge": 0.79, "in_the_perfect_crystal": 0.93}]}}}, "second_code": {"method": "Our DFT code repeated the stable states in r²SCAN+rVV10 as single points on VASP's structures and spins, with its own PAW files and its own energies of the elements. It then searched each for a lower electronic state, with the spin free and the atoms held. The structures, the band edges, any change in a larger supercell and any hydrogen-like estimate are taken from the first calculation, so those aren't checked.", "levels_above_valence_band": {"(−1/−2)": {"VASP_eV": 0.59, "dft_eV": 0.57, "difference_as_percent_of_the_gap": -1.7}}, "formation_energy_from_the_elements_in_mid_gap": {"VASP_eV": 3.42, "dft_eV": 3.43, "difference_as_percent": 0.4}, "search_by_charge": {"0": "It found no state more than 0.05 eV lower.", "−1": "It found no state more than 0.05 eV lower.", "−2": "It found no state more than 0.05 eV lower."}}, "g0w0": {"method": "Our DFT code ran G₀W₀ from r²SCAN, without spin–orbit coupling, on the host's own cell, with a k-mesh of 3×3×3, and on the defect's closed shells, with the supercell's 48 sites and one k-point. A closed shell's quasiparticle gives the level with the atoms held, and our own code corrects that for the cell's size, taking its charge as a point. VASP's energy of the relaxation that follows is added where an electron leaves, and subtracted where one arrives. A level that takes several electrons at once is the mean of its steps. These levels weren't converged in the cell's size or checked against measurements, and a d or f level can depend strongly on the functional from which G₀W₀ starts.", "host's_gap_eV": 1.13, "levels": {"(−1/−2)": {"r²SCAN+rVV10's_level_as_percent_of_HSE06's_gap": 51, "G₀W₀'s_level_above_its_valence_band_eV": 0.57, "as_percent_of_its_gap": 51, "steps": [{"from_charge": -2, "to_charge": -1, "G₀W₀'s_level_with_the_atoms_held_eV": 0.35, "r²SCAN+rVV10's_relaxation_energy_eV": 0.22}]}}}}, "HSE06": {"method": {"name": "HSE06 supercell at one k-point, with the atoms relaxed from where r²SCAN+rVV10 left them after a search in PBEsol, and corrected for its size", "program": "Our DFT code, after the semilocal runs in VASP 6.6.1, with our own scripts for the search, the relaxations and the size correction", "known_error": "As it's run here, against 18 measured levels of s and p elements on a site (13 in Si or Ge), this method was 0.08 eV off on average, or 9% of the gap (36% at worst), and mostly too high, where guessing mid-gap is 32% off. That passed our mark. The tests of the method as it's run here weren't blind: the calculation, and our rules for which values count, were refined after results on those cases had been seen, though nothing was fitted to them."}, "values": {"host_band_gap_eV": 1.15, "stable_charges": [0, -1, -2], "transition_levels": [{"charges": "0/-1", "above_valence_band_eV": 0.14, "below_conduction_band_eV": 1.0}, {"charges": "-1/-2", "above_valence_band_eV": 0.52, "below_conduction_band_eV": 0.62}], "capture_of_a_carrier": {"charge_before": -1, "captures": "electron", "zero_phonon_line_eV": 0.62, "relaxation_energy_eV": 0.26, "mean_phonon_energy_meV": 20, "huang_rhys_factor": 12.8, "classical_barrier_to_nonradiative_capture_eV": 0.13, "emission_peak_if_radiative_eV": 0.37, "emission_width_at_300_K_eV": 0.28}}}, "DD-RSH-CAM": {"method": {"name": "DD-RSH-CAM supercell at one k-point, with the atoms relaxed from where r²SCAN+rVV10 left them after a search in PBEsol, and corrected for its size", "program": "Our DFT code, after the semilocal runs in VASP 6.6.1, with our own scripts for the search, the relaxations and the size correction", "known_error": "As it's run here, against 16 measured levels of s and p elements on a site (13 in Si or Ge), this method was 0.10 eV off on average, or 10% of the gap (42% at worst), and mostly too high, where guessing mid-gap is 31% off. That passed our mark. It gave no value for 2 more. The tests of the method as it's run here weren't blind: the calculation, and our rules for which values count, were refined after results on those cases had been seen, though nothing was fitted to them."}, "values": {"host_band_gap_eV": 1.18, "stable_charges": [0, -1, -2], "transition_levels": [{"charges": "0/-1", "above_valence_band_eV": 0.22, "below_conduction_band_eV": 0.96}, {"charges": "-1/-2", "above_valence_band_eV": 0.6, "below_conduction_band_eV": 0.58}], "capture_of_a_carrier": {"charge_before": -2, "captures": "hole", "zero_phonon_line_eV": 0.6, "relaxation_energy_eV": 0.23, "mean_phonon_energy_meV": 21, "huang_rhys_factor": 11.1, "classical_barrier_to_nonradiative_capture_eV": 0.14, "emission_peak_if_radiative_eV": 0.36, "emission_width_at_300_K_eV": 0.27}}}}, "agreement": "The functionals r²SCAN+rVV10, HSE06 and DD-RSH-CAM agree that this defect can turn negative (an acceptor level), and that it is stable at a charge of 0, −1 and −2. A level counts here however deep it is, and needn't dope the crystal. Further charges may be stable in r²SCAN+rVV10. Of the levels that can be compared, (0/−1) differs most: HSE06 and DD-RSH-CAM put it 12% and 19% of the way up their gaps, and differ by 7% of the gap. Levels that aren't settled in r²SCAN+rVV10 are left out of this comparison, and may differ more. These results aren't independent: the hybrids start from r²SCAN+rVV10's structures and spins, or from each other's, and try no other charge, and r²SCAN+rVV10 takes HSE06's band edges.", "formation_energy_from_the_elements_in_mid_gap": {"about": "The guest comes from its element at 0 K, and any atom that it replaces returns to its own, so no compound limits their chemical potentials. The Fermi level is in the middle of HSE06's gap, and each method has its own lowest charge there. The elements have r²SCAN's structures and magnetic orders in each method, but for weak moments and moves worth under 0.05 eV, and any change that r²SCAN found in a larger supercell is added in each. Unless it's noted otherwise, the r²SCAN and rev-vdW-DF2 values are VASP's, shifted by our DFT code's difference from it on single points in r²SCAN. The HSE06 value comes from the same code and supercells as its levels, with no dispersion forces. The rev-vdW-DF2 value comes from single points in VASP on r²SCAN's structures and spins, at each charge within 0.5 eV of the lowest in r²SCAN. HSE06's and rev-vdW-DF2's formation energies haven't been checked against measurements. The charge in mid-gap is −1 in r²SCAN+rVV10, −2 in HSE06, −2 in rev-vdW-DF2.", "r²SCAN+rVV10": {"program": "VASP, shifted towards our DFT code", "charge": -1, "energy_eV": 3.43}, "HSE06": {"program": "our DFT code", "charge": -2, "energy_eV": 3.59, "by_charge_with_fermi_level_at_valence_band_top_eV": {"0": 4.07, "−1": 4.22, "−2": 4.74}}, "rev-vdW-DF2": {"program": "VASP, shifted towards our DFT code", "charge": -2, "energy_eV": 2.98}, "agreement": {"on_the_sign": "they agree", "spread_eV": 0.61, "spread_as_percent_of_the_mean_size": 18}}, "explaining_quantities": {"about": "These are for the first supercell, and the charges that came out stable, except those whose energy is only an estimate. Each functional relaxes from the last one's structure, and stops once it's predicted to gain under 8 meV more (16 in r²SCAN, after its first step), so distances may be a few hundredths of an Å off its own minimum, or still the last one's. One k-point can split bonds that should be equal, by as much as 6% for a soft centre in a narrow gap, and so a splitting of that size doesn't show a real distortion. A guest's move off its site may be false too. Orbitals are Kohn–Sham ones at the supercell's one k-point, which misses the band edges, and count from that functional's own valence-band top with no correction for the cell's charge, so they aren't transition levels. The nearest atoms needn't all be bonded.", "host_band_edges_on_r²SCAN+rVV10's_structure_with_the_mean_potentials_aligned": {"r²SCAN+rVV10": {"valence_band_top_eV": 0.0, "conduction_band_bottom_eV": 0.81}, "HSE06": {"valence_band_top_eV": -0.21, "conduction_band_bottom_eV": 0.93}}, "host_static_permittivity_in_r²SCAN_principal_values": [13.2, 13.2, 13.2], "r²SCAN+rVV10": {"moments_and_shares": "within VASP's atomic spheres", "nearest_atoms_of_the_replaced_atom_Å": {"In": [2.56, 2.56, 2.56, 2.56]}, "by_charge": {"0": {"is_settled": false, "nearest_atoms_Å": {"In": [2.33, 2.34, 2.36, 2.36]}, "guest_off_its_site_Å": 0.01, "largest_move_of_a_host_atom_Å": 0.26, "the_cell's_moment_μB": 2, "moment_on_the_guest_μB": 0.38, "highest_filled_orbital": {"eV": -0.46, "percent_on_the_guest": 7}, "lowest_empty_orbital": {"eV": 0.05, "percent_on_the_guest": 19}}, "-1": {"no_atom_moved_in_this_functional": true, "nearest_atoms_Å": {"In": [2.28, 2.28, 2.29, 2.3]}, "guest_off_its_site_Å": 0.02, "largest_move_of_a_host_atom_Å": 0.31, "the_cell's_moment_μB": 1, "moment_on_the_guest_μB": 0.2, "highest_filled_orbital": {"eV": -0.27, "percent_on_the_guest": 15}, "lowest_empty_orbital": {"eV": 0.29, "percent_on_the_guest": 20}}, "-2": {"no_atom_moved_in_this_functional": true, "nearest_atoms_Å": {"In": [2.25, 2.25, 2.25, 2.25]}, "guest_off_its_site_Å": 0.01, "largest_move_of_a_host_atom_Å": 0.32, "the_cell's_moment_μB": 0, "highest_filled_orbital": {"eV": -0.09, "percent_on_the_guest": 18}, "lowest_empty_orbital": {"eV": 2.22, "percent_on_the_guest": 0}}}}, "HSE06": {"moments_and_shares": "Hirshfeld's and Voronoi's, in our DFT code", "nearest_atoms_of_the_replaced_atom_Å": {"In": [2.56, 2.56, 2.56, 2.56]}, "by_charge": {"0": {"nearest_atoms_Å": {"In": [2.34, 2.35, 2.37, 2.38]}, "guest_off_its_site_Å": 0.01, "largest_move_of_a_host_atom_Å": 0.25, "the_cell's_moment_μB": 2, "moment_on_the_guest_μB": 0.62, "highest_filled_orbital": {"eV": -0.47, "percent_on_the_guest": 9}, "lowest_empty_orbital": {"eV": 0.4, "percent_on_the_guest": 28}}, "-1": {"nearest_atoms_Å": {"In": [2.29, 2.29, 2.3, 2.31]}, "guest_off_its_site_Å": 0.02, "largest_move_of_a_host_atom_Å": 0.3, "the_cell's_moment_μB": 1, "moment_on_the_guest_μB": 0.31, "highest_filled_orbital": {"eV": -0.26, "percent_on_the_guest": 20}, "lowest_empty_orbital": {"eV": 0.61, "percent_on_the_guest": 29}}, "-2": {"nearest_atoms_Å": {"In": [2.25, 2.25, 2.25, 2.25]}, "guest_off_its_site_Å": 0.01, "largest_move_of_a_host_atom_Å": 0.31, "the_cell's_moment_μB": 0, "highest_filled_orbital": {"eV": -0.11, "percent_on_the_guest": 22}, "lowest_empty_orbital": {"eV": 2.62, "percent_on_the_guest": 1}}}}, "DD-RSH-CAM": {"moments_and_shares": "Hirshfeld's and Voronoi's, in our DFT code", "nearest_atoms_of_the_replaced_atom_Å": {"In": [2.56, 2.56, 2.56, 2.56]}, "by_charge": {"0": {"nearest_atoms_Å": {"In": [2.34, 2.35, 2.37, 2.38]}, "guest_off_its_site_Å": 0.01, "largest_move_of_a_host_atom_Å": 0.25, "the_cell's_moment_μB": 2, "moment_on_the_guest_μB": 0.61, "highest_filled_orbital": {"eV": -0.45, "percent_on_the_guest": 10}, "lowest_empty_orbital": {"eV": 0.5, "percent_on_the_guest": 28}}, "-1": {"nearest_atoms_Å": {"In": [2.29, 2.3, 2.3, 2.31]}, "guest_off_its_site_Å": 0.02, "largest_move_of_a_host_atom_Å": 0.3, "the_cell's_moment_μB": 1, "moment_on_the_guest_μB": 0.31, "highest_filled_orbital": {"eV": -0.24, "percent_on_the_guest": 20}, "lowest_empty_orbital": {"eV": 0.72, "percent_on_the_guest": 29}}, "-2": {"nearest_atoms_Å": {"In": [2.25, 2.25, 2.25, 2.25]}, "guest_off_its_site_Å": 0.01, "largest_move_of_a_host_atom_Å": 0.31, "the_cell's_moment_μB": 0, "highest_filled_orbital": {"eV": -0.08, "percent_on_the_guest": 23}, "lowest_empty_orbital": {"eV": 2.66, "percent_on_the_guest": 1}}}}}, "structure": {"host": {"relaxed_in": "r²SCAN+rVV10", "relaxed_by": "our DFT code", "cell": {"a": 5.934}, "sites": [["In", "4e", 0.2539, 0.2539, 0.2539], ["As", "1a", 0, 0, 0], ["P", "3c", 0, 0.5, 0.5]], "starting_structure": "an ordered model of a disordered alloy, made by putting other elements into a structure from the Materials Project or the Crystallography Open Database and relaxing it with the learned potential PET-OMat"}, "defect_in_r²SCAN+rVV10": {"supercell_vectors_Å": [[-5.934, -5.934, 5.934], [-5.934, 5.934, 5.934], [-5.934, 0.0, -11.868]], "the_16_nearest_atoms_from_the_guest_by_charge_Å": {"0, not settled": [["In", 1.48, -1.25, -1.29], ["In", -1.48, -1.25, 1.31], ["In", -1.48, 1.31, -1.29], ["In", 1.47, 1.31, 1.3], ["As", 0.01, -2.86, -2.87], ["As", -0.02, -2.86, 2.88], ["As", -0.03, 2.9, -2.89], ["As", 0.03, 2.9, 2.89], ["P", 2.97, -2.93, -0.01], ["P", -2.97, -2.93, 0.02], ["P", -2.97, 0.01, -2.93], ["P", 2.97, 0.01, 2.94], ["P", 2.96, 2.96, -0.01], ["P", -2.96, 2.96, 0.02], ["P", 2.98, 0.01, -2.96], ["P", -2.98, 0.01, 2.97]], "-1": [["In", 1.38, -1.22, -1.35], ["In", 1.38, 1.22, 1.36], ["In", -1.42, 1.2, -1.34], ["In", -1.41, -1.2, 1.35], ["As", -0.06, 2.88, -2.91], ["P", 2.9, 2.89, 0.03], ["P", 2.9, -2.91, -0.05], ["As", -0.05, -2.9, 2.91], ["As", 0.03, 2.89, 2.93], ["As", 0.03, -2.91, -2.91], ["P", -2.93, 2.9, -0.03], ["P", -2.93, -2.9, 0.05], ["P", 2.96, -0.01, 2.98], ["P", -2.99, -0.01, -2.97], ["P", 2.98, -0.03, -2.99], ["P", -3.0, -0.02, 2.99]], "-2": [["In", 1.32, -1.29, -1.28], ["In", 1.32, 1.29, 1.28], ["In", -1.31, -1.29, 1.28], ["In", -1.33, 1.29, -1.28], ["P", 2.92, 2.94, 0.03], ["P", 2.92, 0.03, 2.94], ["P", -2.93, -0.05, 2.93], ["P", 2.92, -0.05, -2.94], ["As", -0.04, 2.93, -2.93], ["P", -2.92, 2.94, -0.04], ["P", -2.93, 0.03, -2.93], ["As", 0.03, 2.93, 2.94], ["P", -2.93, -2.95, 0.04], ["P", 2.92, -2.95, -0.04], ["As", 0.05, -2.95, -2.94], ["As", -0.05, -2.95, 2.95]]}}}, "notes": {"on all the methods": ["Charges from +4 to −4 were calculated, in a supercell of 48 atoms whose images lie 10.3 Å apart. There, at one mean-value k-point, away from Γ, VASP relaxed 50 defect structures with PBEsol, and then, with r²SCAN+rVV10, the best at each charge that the defect held. A relaxation stops, often at its first step in the second functional, once it is predicted to gain under 4 meV more in the first or 8 meV in the second (16 after its first step), and that gain is counted. One that runs out of steps may have up to 50 meV left. The size correction (after Kumagai and Oba) uses a static permittivity of 13.2. Of the structures in PBEsol, 12 began from random distortions, at charges of 0, −1 and −2. Where PBEsol left other forms near the best there, the lowest few were relaxed in r²SCAN+rVV10 too. Last, six in PBEsol began from the best structure of a nearby charge. That stage found no clearly lower state that is counted.", "With r²SCAN+rVV10, VASP also ran the states that are stable or nearly so in a larger supercell, of 96 atoms whose images lie 14.5 Å apart, but at a charge of 0, a carrier that was held in the first cell didn't stay localised there by our test, which can be too strict. So they all keep the first cell's energies, of which that state's is less sure than usual.", "Only the nearest neighbours are listed, so longer bonds may be left out.", "Every value leaves out spin–orbit coupling, which in r²SCAN+rVV10 narrows the host's gap by 0.05 eV (6%).", "The host was relaxed with its symmetry kept. On a coarser k-mesh that both codes took, VASP's gap with the supercell's PAW files differs from our DFT code's in HSE06 by −0.004 eV (−0.3%), and in DD-RSH-CAM by −0.033 eV (−2.8%).", "DD-RSH-CAM's share of exact exchange comes from the electronic permittivity in r²SCAN, and wasn't made self-consistent. Fitted to the screening in the random-phase approximation on r²SCAN's bands, its inverse range is 1.20 Å⁻¹.", "The search can still miss a lower structure. In 91 settled defects of a random sample, twelve further random starting structures at each charge that they held lowered the least energy at some Fermi level by over 0.1 eV in 11, in r²SCAN's first supercell. The median of those falls was 0.4 eV (17% of the gap), and the largest 1.9 eV. Counting unstable charges too, 27 of 424 states fell by over 0.1 eV. This record's values include no such further random structures.", "These energies are the first supercell's alone, at one k-point. ", "To scale any error here, 0.1 eV is 8.7% of this crystal's gap in HSE06. The tests and other runs of ours that the methods' notes cite mostly used earlier builds of the programs."], "on r²SCAN+rVV10": ["Aligned by the mean electrostatic potential, HSE06's valence-band top lies 0.21 eV below r²SCAN+rVV10's, and its conduction-band bottom 0.12 eV above r²SCAN+rVV10's, whose gap is 0.81 eV with the supercell's settings. Unless it is said below, a deep level stays put while those edges move, so its depth changes by that edge's shift.", "It isn't clear whether one of its orbitals shifts with a band edge from r²SCAN to HSE06, which leaves its donor level and its acceptor level unsettled.", "At a charge of −2, it has 4 In at 2.25 Å, where P had 4 In at 2.56 Å. At a charge of −1, with one unpaired electron and 34% of the atoms' spin on one B, it has 4 In at 2.29 Å, where P had 4 In at 2.56 Å. At a charge of 0, with two unpaired electrons and 33% of the atoms' spin on one B, it has 4 In at 2.33 to 2.36 Å, where P had 4 In at 2.56 Å.", "At a charge of +2 it or the atoms near it can rearrange, but the best such structure that was found misses being stable by 0.65 eV where it comes nearest: it has 1 P at 1.88 Å and 3 In at 2.29 to 2.74 Å, where P had 4 In at 2.56 Å (of which 1 In is now 4.42 Å away), and lies 1.4 Å off the site, and one P atom has moved 1.2 Å towards the defect's site.", "These energies put the crystal 4 meV per atom above its competing phases of other formulas, which is within the functional's error, so it is taken as level with them, which narrows the chemical potentials' range or fixes them.", "At a charge of −2 the defect can capture a hole from the valence-band top, which frees 0.59 eV. The atoms then move, by 3.6 amu^½ Å in mass-weighted distance, and give 0.22 eV to phonons, so the emission peaks at 0.36 eV. Of that relaxation, 0.03 eV is the correction for the cell's size, mostly for the ions' polarisation beyond it. The motion and its forces are only those within the cell. By the forces that set off that motion, the phonons' mean energy is 23 meV, and so the Huang–Rhys factor is 9.8. That makes the band 0.17 eV wide at half its height in the cold, and 0.26 eV at 300 K. The two states' parabolas cross 0.15 eV up, which is the classical barrier to capture without light. Any error in HSE06's gap passes into these energies. Stiff modes rule the phonons' mean energy, so the Huang–Rhys factor is a lower bound. In our tests of an earlier version of this method in GaN, emission peaks were 0.15 to 0.9 eV too low, or 4 to 26% of its gap. This capture's relaxation rests on one k-point in the first supercell, and has no usable check on more. ", "The spin isn't settled, since with no unpaired electrons the charge of 0 lies only about 0.13 eV higher than with two.", "These numbers aren't settled, and are only for information. Counted from the valence-band top, the runs put the level (0/−1) at 0.17 eV.", "With the Fermi level at the valence-band top, the formation energy is 4.98 eV at a charge of +4, 4.58 eV at +3 and 9.15 eV at −4. By these runs those charges are never stable, and in a larger cell the defect may not keep them.", "At a charge of +1, where it isn't stable, the last carriers may be the band's own, which only so small a cell holds near the defect.", "The chemical potentials rest on energies at 0 K in r²SCAN+rVV10, by our DFT code, of the elements, the host and any competing phases, each relaxed within its symmetry and searched for lower magnetic states in small cells. Those phases were picked from lists of known and predicted crystals by earlier calculations and learned potentials' estimates, so one may have been missed. Unmeasured cells that seem to be only the host with a little of the guest weren't counted."], "on HSE06": ["Our DFT code then relaxed the perfect cell and ten of the defect's structures in HSE06, on the same lattice but without dispersion forces. The perfect cell's atoms hardly moved. The valence-band top and the gap of 1.15 eV are HSE06's by our DFT code for the crystal's own cell, whose atoms were relaxed likewise, but on a k-mesh and with its symmetry kept. That hardly changed the gap.", "At each structure's end our DFT code searched for a lower electronic state, with the net spin free. The atoms were held in that search, so it can miss a state that is lower only once they have moved. For the states that count it found none more than 0.03 eV lower.", "As the Fermi level rises through the gap, the defect's charge goes from 0 to −1, then −2. (0/−1) lies 0.14 eV above the valence-band top and 1.00 eV below the conduction-band bottom. (−1/−2) lies 0.52 eV above the valence-band top and 0.62 eV below the conduction-band bottom. No positive state was found to be stable in the gap (though the crossing (+2/0) lies only 0.14 eV inside the valence band).", "Counting from the valence-band top, the study from r²SCAN+rVV10's energies, in the same gap, has (0/−1) at 0.17 eV; (−1/−2) at 0.59 eV. Not all of that study's levels are settled.", "At a charge of −2, it has 4 In at 2.25 Å, where P had 4 In at 2.56 Å. At a charge of −1, with one unpaired electron and 30% of the atoms' spin on one B, it has 4 In at 2.30 Å, where P had 4 In at 2.56 Å. At a charge of 0, with two unpaired electrons and 31% of the atoms' spin on one B, it has 4 In at 2.34 to 2.38 Å, where P had 4 In at 2.56 Å.", "At a charge of +2 it can rearrange, but the best such structure that was found misses being stable by 0.28 eV where it comes nearest: it has 1 P at 1.89 Å and 2 In at 2.30 Å, where P had 4 In at 2.56 Å (of which 2 In are now 2.85 to 4.50 Å away), and lies 1.4 Å off the site, and one P atom has moved 1.3 Å towards the defect's site.", "The defect's own relaxation in HSE06 gained 0.03 eV at +4, 0.02 eV at +3, 0.04 eV at +2, 0.05 eV at +1, 0.01 eV at 0, 0.01 eV at −1, 0.01 eV at −2 and 0.01 eV at −4.", "At a charge of −1 the defect can capture an electron from the conduction-band bottom, which frees 0.62 eV. The atoms then move, by 3.6 amu^½ Å in mass-weighted distance, and give 0.26 eV to phonons, so the emission peaks at 0.37 eV. Of that relaxation, 0.05 eV is the correction for the cell's size, mostly for the ions' polarisation beyond it. The motion and its forces are only those within the cell. By the forces that set off that motion, the phonons' mean energy is 20 meV, and so the Huang–Rhys factor is 13. That makes the band 0.17 eV wide at half its height in the cold, and 0.28 eV at 300 K. The two states' parabolas cross 0.13 eV up, which is the classical barrier to capture without light. Any error in HSE06's gap passes into these energies. Stiff modes rule the phonons' mean energy, so the Huang–Rhys factor is a lower bound. This hybrid's light, as it's calculated here, wasn't checked against measurement. This capture's relaxation rests on one k-point in the first supercell, and has no usable check on more. "], "on DD-RSH-CAM": ["Our DFT code then relaxed the perfect cell and ten of the defect's structures in DD-RSH-CAM, on the same lattice but without dispersion forces. The perfect cell's atoms hardly moved. The valence-band top and the gap of 1.18 eV are DD-RSH-CAM's by our DFT code for the crystal's own cell, whose atoms were relaxed likewise, but on a k-mesh and with its symmetry kept. That hardly changed the gap. DD-RSH-CAM's share of exact exchange falls from 100% at short range to 10% at long range, which is the inverse of the crystal's electronic permittivity, and is half way between at 0.4 Å.", "At each structure's end our DFT code searched for a lower electronic state, with the net spin free. The atoms were held in that search, so it can miss a state that is lower only once they have moved. For the states that count it found none more than 0.03 eV lower.", "As the Fermi level rises through the gap, the defect's charge goes from 0 to −1, then −2. (0/−1) lies 0.22 eV above the valence-band top and 0.96 eV below the conduction-band bottom. (−1/−2) lies 0.60 eV above the valence-band top and 0.58 eV below the conduction-band bottom. No positive state was found to be stable in the gap (though the crossing (+1/0) lies only 0.30 eV inside the valence band).", "Counting from the valence-band top, the study from r²SCAN+rVV10's energies, in HSE06's gap of 1.1 eV, has (0/−1) at 0.17 eV; (−1/−2) at 0.59 eV. That puts (0/−1) 0.97 eV and (−1/−2) 0.56 eV below HSE06's conduction-band bottom. Not all of that study's levels are settled.", "At a charge of −2, it has 4 In at 2.25 Å, where P had 4 In at 2.56 Å. At a charge of −1, with one unpaired electron and 30% of the atoms' spin on one B, it has 4 In at 2.30 Å, where P had 4 In at 2.56 Å. At a charge of 0, with two unpaired electrons and 31% of the atoms' spin on one B, it has 4 In at 2.34 to 2.38 Å, where P had 4 In at 2.56 Å.", "At a charge of +2 it can rearrange, but the best such structure that was found misses being stable by 0.34 eV where it comes nearest: it has 1 P at 1.89 Å and 2 In at 2.31 Å, where P had 4 In at 2.56 Å (of which 2 In are now 2.85 to 4.46 Å away), and lies 1.4 Å off the site, and one P atom has moved 1.3 Å towards the defect's site.", "The defect's own relaxation in DD-RSH-CAM gained 0.01 eV at +4, 0.01 eV at +3, 0.02 eV at +2, 0.05 eV at +1, 0.01 eV at 0, 0.01 eV at −1, 0.01 eV at −2 and 0.01 eV at −4.", "At a charge of −2 the defect can capture a hole from the valence-band top, which frees 0.60 eV. The atoms then move, by 3.7 amu^½ Å in mass-weighted distance, and give 0.23 eV to phonons, so the emission peaks at 0.36 eV. Of that relaxation, 0.03 eV is the correction for the cell's size, mostly for the ions' polarisation beyond it. The motion and its forces are only those within the cell. By the forces that set off that motion, the phonons' mean energy is 21 meV, and so the Huang–Rhys factor is 11. That makes the band 0.16 eV wide at half its height in the cold, and 0.27 eV at 300 K. The two states' parabolas cross 0.14 eV up, which is the classical barrier to capture without light. Any error in DD-RSH-CAM's gap passes into these energies. Stiff modes rule the phonons' mean energy, so the Huang–Rhys factor is a lower bound. This hybrid's light, as it's calculated here, wasn't checked against measurement. This capture's relaxation rests on one k-point in the first supercell, and has no usable check on more. "]}, "run_times": ["HSE06 single point, with a search for lower states, in our DFT code, 2 runs (48 atoms): 139 to 188 s each on 8 vCPUs (AMD EPYC, Intel Xeon).", "HSE06 relaxation, with a search for lower states, in our DFT code, 11 runs (48 atoms): 65 to 1,651 s each on 8 vCPUs (AMD EPYC, Intel Xeon).", "HSE06 band edges of the host in our DFT code (8 atoms): 8 s on 16 vCPUs (AMD EPYC).", "HSE06 relaxation of the host's own cell in our DFT code (8 atoms): 31 s on 8 vCPUs (Intel Xeon).", "HSE06 band edges of the host in our DFT code (8 atoms): 15 s on 8 vCPUs (AMD EPYC).", "DD-RSH-CAM single point, with a search for lower states, in our DFT code, 2 runs (48 atoms): 132 to 768 s each on 8 vCPUs (AMD EPYC, Intel Xeon).", "DD-RSH-CAM relaxation, with a search for lower states, in our DFT code, 12 runs (48 atoms): 64 to 2,361 s each on 8 vCPUs (AMD EPYC, Intel Xeon).", "DD-RSH-CAM band edges of the host in our DFT code (8 atoms): 11 s on 16 vCPUs (AMD EPYC).", "DD-RSH-CAM relaxation of the host's own cell in our DFT code (8 atoms): 18 s on 8 vCPUs (AMD EPYC).", "DD-RSH-CAM band edges of the host in our DFT code (8 atoms): 14 s on 8 vCPUs (AMD EPYC).", "HSE06 single point of a reference in our DFT code, 2 runs (4 to 12 atoms): 9 to 18 s each on 8 vCPUs (AMD EPYC).", "r²SCAN+rVV10 single point, with a search for lower states, in our DFT code, 4 runs (48 atoms): 34 to 255 s each on 8 vCPUs (AMD EPYC, Intel Xeon).", "r²SCAN+rVV10 single point of a reference in our DFT code, 2 runs (4 to 12 atoms): 4 to 6 s each on 8 vCPUs (AMD EPYC, Intel Xeon).", "G₀W₀ of the host in our DFT code (8 atoms): 25 s on 16 vCPUs (Intel Xeon).", "G₀W₀ of a doped supercell in our DFT code (48 atoms): 390 s on 16 vCPUs (Intel Xeon)."]}